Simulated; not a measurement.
{"formula": "C6HCl4NO2", "space_group": "P-1", "property": "relaxed structure and formation energy", "method": {"name": "r²SCAN+rVV10", "program": "dft", "known_error": "On molecular and organic crystals with hydrogen in our tests, none with a Hubbard U, it put 14 formation energies 0.1 eV per atom below their measured enthalpies, and made volumes 5% too small, on average. Its competing phases and elements may have used any of our builds. Put on one zero, their energies agreed within 0.13 meV per atom in nine of ten, but about one magnetic run in fifty ended in another state."}, "notes": ["A learned potential took the relaxation's first steps, and DFT finished it. No distortion of lower symmetry was looked for, except any that an order of spins or orbitals brings, so the crystal may be unstable against one.", "The hull is built from a list of measured and predicted phases of these elements, in the same method. Most of those were relaxed by a learned potential and then loosely by DFT, which in a few left the potential's cell as it was.", "The cohesive energy is relative to free atoms, and not to free molecules.", "An organic compound can lie far above the hull and still keep, since its bonds change only over high barriers.", "The groups are judged by their atoms' distances, and leave out bonds to metals.", "A label such as C1 counts that element's sites, in the structure's order.", "The formation energy is relative to graphite, H₂ molecules, O₂ molecules, N₂ molecules and Cl₂ molecules.", "Our list of phases has no other structure of this formula, so none was compared.", "In a crystal of molecules, the gap in r²SCAN+rVV10 was typically 35 to 45% narrower than by G₀W₀ in our tests."], "values": {"formation_energy_eV_per_atom": -0.099, "energy_above_hull_meV_per_atom": 383, "cohesive_energy_eV_per_atom": 4.69, "band_gap_eV": 2.34, "gap_is_direct": false, "least_direct_gap_eV": 2.39, "density_g_per_cm3": 1.98, "volume_Å3_per_atom": 15.59, "magnetic_order": "none", "covalent_groups_of_non_metals_per_formula_unit": {"C6HCl4NO2": 1}, "dimensions_of_bonding": 0, "is_polar": false, "nearest_neighbours_Å": {"C–H": 1.08, "O–N": 1.22, "C–C": 1.39, "C–Cl": 1.71}, "neighbours": {"C1, C3, C4, C5, C7, C8, C10 and C11": "2 C at 1.39 to 1.40 Å (118 to 121° apart) and 1 Cl at 1.71 to 1.72 Å", "C2 and C12": "1 H at 1.08 Å and 2 C at 1.39 Å (C–C–C 120 to 121°)", "C6 and C9": "2 C at 1.39 Å and 1 N at 1.47 to 1.48 Å", "H1 and H2": "1 C at 1.08 Å", "O1, O2, O3 and O4": "1 N at 1.22 Å", "N1 and N2": "2 O at 1.22 Å (126° apart) and 1 C at 1.47 to 1.48 Å", "Cl1, Cl2, Cl3, Cl4, Cl5, Cl6, Cl7 and Cl8": "1 C at 1.71 to 1.72 Å"}, "lowest_mixture_of_other_formulas": [{"formula": "C2Cl6", "space_group": "Pnma", "share_of_atoms": 0.357, "formation_energy_eV_per_atom": -0.301, "structure_is_from": "the Materials Project"}, {"formula": "C", "share_of_atoms": 0.268}, {"formula": "CO2", "space_group": "Pa-3", "share_of_atoms": 0.214, "formation_energy_eV_per_atom": -1.384, "structure_is_from": "the Materials Project"}, {"formula": "NH4Cl", "space_group": "P-43m", "share_of_atoms": 0.107, "formation_energy_eV_per_atom": -0.706, "structure_is_from": "the Materials Project"}, {"formula": "N2", "space_group": "P4_2/mnm", "share_of_atoms": 0.054, "formation_energy_eV_per_atom": -0.047, "structure_is_from": "the Materials Project"}], "energy_above_that_mixture_meV_per_atom": 383}, "measured": ["The calculation began from the structure of COD 2010494 (doi:10.1107/S0108270194002957).", "Measured: volume 16.62 Å³/atom (293 K, diffraction)."], "structure": {"cell": {"a": 8.598, "b": 10.806, "c": 10.731, "alpha": 78.92, "beta": 75.29, "gamma": 65.52}, "sites": [["C", "2i", 0.0163, 0.3112, 0.3895], ["C", "2i", 0.0377, 0.5538, 0.6648], ["C", "2i", 0.0658, 0.5202, 0.3204], ["C", "2i", 0.1763, 0.2485, 0.4297], ["C", "2i", 0.2265, 0.4601, 0.3596], ["C", "2i", 0.2761, 0.3257, 0.4147], ["C", "2i", 0.2844, 0.1552, 0.1004], ["C", "2i", 0.3633, 0.0273, 0.166], ["C", "2i", 0.3796, 0.2374, 0.0567], ["C", "2i", 0.3762, 0.9295, 0.8588], ["C", "2i", 0.4536, 0.8, 0.9222], ["C", "2i", 0.4674, 0.0148, 0.815], ["H", "2i", 0.1613, 0.5059, 0.6964], ["H", "2i", 0.4068, 0.1147, 0.7656], ["O", "2i", 0.216, 0.4691, 0.0377], ["O", "2i", 0.3294, 0.364, 0.8631], ["O", "2i", 0.4379, 0.2841, 0.5699], ["O", "2i", 0.4325, 0.809, 0.6103], ["N", "2i", 0.3016, 0.3682, 0.9797], ["N", "2i", 0.441, 0.262, 0.462], ["Cl", "2i", -0.0058, 0.6866, 0.2537], ["Cl", "2i", 0.0787, 0.2121, 0.0711], ["Cl", "2i", 0.1158, 0.7763, 0.5922], ["Cl", "2i", 0.1676, 0.9822, 0.8357], ["Cl", "2i", 0.2485, 0.0834, 0.4983], ["Cl", "2i", 0.2536, 0.9201, 0.2224], ["Cl", "2i", 0.3497, 0.6893, 0.9729], ["Cl", "2i", 0.3608, 0.5457, 0.3407]], "relaxed_in": "r²SCAN+rVV10", "before_relaxation": {"source": "a measured one from the Crystallography Open Database", "space_group": "P-1", "cell": {"a": 8.74, "b": 10.92, "c": 10.944, "alpha": 78.25, "beta": 76.83, "gamma": 67.32}, "sites": [["C", "2i", 0.0105, 0.3177, 0.3881], ["C", "2i", 0.0359, 0.5504, 0.6647], ["C", "2i", 0.069, 0.5202, 0.3217], ["C", "2i", 0.1652, 0.2533, 0.4291], ["C", "2i", 0.2244, 0.4589, 0.3612], ["C", "2i", 0.2675, 0.3268, 0.4143], ["C", "2i", 0.2819, 0.1538, 0.1003], ["C", "2i", 0.3599, 0.0284, 0.1644], ["C", "2i", 0.374, 0.2365, 0.0581], ["C", "2i", 0.3885, 0.9267, 0.8587], ["C", "2i", 0.463, 0.8, 0.9218], ["C", "2i", 0.4774, 0.0111, 0.8171], ["H", "2i", 0.1441, 0.5063, 0.6945], ["H", "2i", 0.4247, 0.1006, 0.7741], ["O", "2i", 0.2204, 0.4622, 0.0425], ["O", "2i", 0.3201, 0.3704, 0.8719], ["O", "2i", 0.431, 0.2773, 0.566], ["O", "2i", 0.4528, 0.8035, 0.6098], ["N", "2i", 0.2977, 0.3672, 0.9854], ["N", "2i", 0.4293, 0.2612, 0.4609], ["Cl", "2i", 0.0065, 0.6845, 0.2546], ["Cl", "2i", 0.0805, 0.2084, 0.0726], ["Cl", "2i", 0.1236, 0.7665, 0.595], ["Cl", "2i", 0.1852, 0.9775, 0.8338], ["Cl", "2i", 0.2299, 0.0898, 0.4957], ["Cl", "2i", 0.2511, 0.9204, 0.2191], ["Cl", "2i", 0.3575, 0.6902, 0.9722], ["Cl", "2i", 0.3604, 0.5414, 0.3434]]}}, "notes_on_the_results": {"notes": ["Its volume ends 6% smaller than in the measured structure from which it began. The calculation leaves out thermal and zero-point expansion.", "The strongest bonds, judged by their lengths, form separate C₆HO₂NCl₄ groups, and the shortest contact between those is H–O at 2.46 Å. Between atoms other than H it is O–Cl at 2.91 Å.", "The relaxed crystal is itself among the listed phases, and the Materials Project or the COD lists a sample in its space group.", "No moments survive from a start with parallel spins.", "The band gap is indirect, from the zone-boundary point k = (0.5, 0.5, 0) to Γ. The least direct gap lies at the zone-boundary point k = (0.5, 0.5, 0). Here k is in the reciprocal axes of the conventional cell."]}, "run_times": {"relaxation_and_ground_state": ["The learned potential PET-MAD, first guess at the structure, which DFT may not use (56 atoms): 32 s on 4 vCPUs (Intel Xeon).", "r²SCAN+rVV10 single point (56 atoms, 12 k-points, spin-polarised): 39 s on 16 vCPUs (AMD EPYC).", "r²SCAN+rVV10 relaxation, 3 runs (56 atoms): from 10 s (12 k-points, 2 steps) to 30 s (60 k-points, 2 steps) on 16 vCPUs (AMD EPYC), summing to 68 s.", "r²SCAN+rVV10 single point with band energies, 3 runs (56 atoms, 12 k-points): from 15 s (bands at 30 k-points) to 31 s (bands at 95 k-points) on 16 vCPUs (AMD EPYC), summing to 63 s.", "Together these used 47 vCPU-minutes."]}}